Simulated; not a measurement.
{"formula": "Tl2PaBr4F2", "space_group": "C2/m", "property": "relaxed structure and formation energy", "method": {"name": "r²SCAN+rVV10", "program": "dft", "known_error": "On compounds of Pa to Cm in our tests, with or without rVV10, it missed over 50 measured formation enthalpies by 0.07 to 0.08 eV per atom and 147 volumes by 2.2% on average. Its competing phases and elements may have used any of our builds. Put on one zero, their energies agreed within 0.13 meV per atom in nine of ten, but about one magnetic run in fifty ended in another state."}, "notes": ["The values with spin–orbit coupling rest on a further run, with no atom moved and the spins started along c. All the others leave it out. With Pa to Cm we haven't tested the coupling's effect on the formation energy against measurement, and it can differ much between functionals and between programs.", "The hull is built from a list of measured and predicted phases of these elements, in the same method. Most of those were relaxed by a learned potential and then loosely by DFT, which in a few left the potential's cell as it was.", "In our tests the cohesive energies of Th to Cm missed by up to 1 eV per atom.", "Without spin–orbit coupling, which lowers free atoms of Tl, Pb, Bi and Po, the cohesive energy is too high.", "Our list of phases has no other structure of this formula, so none was compared.", "Few compounds of Pa have been made, so a missing competing phase is likelier than usual.", "A partly filled 5f shell has several states in r²SCAN, and a calculation can end in one that is up to 0.1 eV per atom above the lowest, with another gap and another ranking of the magnetic orders.", "The moments on protactinium are the spins alone, without the orbital moment, which opposes the spin and is usually as large or larger. The real moments on protactinium, and their order, may be quite different, or they may vanish.", "Protactinium has no stable isotope, so this crystal is radioactive.", "With spin–orbit coupling a gap in r²SCAN+rVV10 is usually too narrow, so it needn't be nearer the real one than the gap without.", "r²SCAN+rVV10 can choose the wrong magnetic order, or give one to a crystal that really has none."], "caution": "Some of these results are doubtful; see the notes after them.", "structure": {"cell": {"a": 11.616, "b": 7.871, "c": 5.69, "beta": 99.14}, "sites": [["Tl", "4i", 0.3321, 0, 0.6923], ["Pa", "2a", 0, 0, 0], ["Br", "8j", 0.1135, 0.262, 0.7772], ["F", "4i", 0.1396, 0, 0.2827]], "relaxed_in": "r²SCAN+rVV10", "before_relaxation": {"source": "a calculated one from the Alexandria database", "space_group": "C2/m", "cell": {"a": 12.441, "b": 8.071, "c": 5.816, "beta": 97.67}, "sites": [["Tl", "4i", 0.3167, 0, 0.7075], ["Pa", "2a", 0, 0, 0], ["Br", "8j", 0.1131, 0.2568, 0.7867], ["F", "4i", 0.1272, 0, 0.2763]]}}, "values": {"formation_energy_eV_per_atom": -2.007, "energy_above_hull_meV_per_atom": 60, "cohesive_energy_eV_per_atom": 4.15, "band_gap_eV": 1.13, "gap_is_direct": false, "least_direct_gap_eV": 1.15, "density_g_per_cm3": 6.45, "volume_Å3_per_atom": 28.53, "magnetic_order": "ferromagnetic", "kind_of_order_is_decided_in_this_method": false, "net_moment_μB_per_formula_unit": 1.0, "formation_energy_with_spin_orbit_eV_per_atom": -1.965, "band_gap_with_spin_orbit_eV": 0.84, "dimensions_of_bonding": 3, "is_polar": false, "nearest_neighbours_Å": {"Pa–F": 2.09, "Pa–Br": 2.85, "Tl–F": 2.96}, "neighbours": {"Tl": "1 F at 2.96 Å and 6 Br (2 at 3.37, 2 at 3.40 and 2 at 3.52 Å) [2 more Br at 3.73 Å]", "Pa": "2 F at 2.09 Å (180° apart) and 4 Br at 2.85 Å [PaF₂Br₄ octahedron]", "Br": "1 Pa at 2.85 Å and 3 Tl (1 at 3.37, 1 at 3.40 and 1 at 3.52 Å)", "F": "1 Pa at 2.09 Å and 1 Tl at 2.96 Å"}, "lowest_mixture_of_other_formulas": [{"formula": "Tl2PaBr6", "space_group": "P2_1/c", "share_of_atoms": 0.5, "formation_energy_eV_per_atom": -1.403, "structure_is_from": "Alexandria"}, {"formula": "PaF4", "space_group": "P-42_1c", "share_of_atoms": 0.278, "formation_energy_eV_per_atom": -4.152, "structure_is_from": "OQMD"}, {"formula": "TlBr", "space_group": "Pm-3m", "share_of_atoms": 0.222, "formation_energy_eV_per_atom": -0.954, "structure_is_from": "the Materials Project"}], "energy_above_that_mixture_meV_per_atom": 60}, "notes_on_the_results": {"notes": ["DFT reaches this structure both by itself and after a learned potential has taken the relaxation's first steps. No distortion of lower symmetry was looked for, except any that an order of spins or orbitals brings, so the crystal may be unstable against one.", "The lowest orders that were compared lie within 1 meV per magnetic atom of each other, so in this method the crystal would order only below about 10 K, if at all, unless other pairs of spins couple more strongly.", "Through its 6 Br and 1 F, Tl shares edges with 6 Tl and 1 Pa, and corners with 5 Pa. Through its 4 Br and 2 F, Pa shares edges with 2 Tl, and corners with 10 Tl.", "The formation energy is relative to hcp Tl, tetragonal Pa, solid Br₂ and F₂ molecules.", "The magnetic order is undecided, since the lowest states are too close to rank with confidence.", "The gap depends on the order: in r²SCAN+rVV10 and on the same k-points, another state, with opposed spins and no net moment, has a gap that is 0.06 eV wider.", "The band gap is indirect, from Γ to a point near k = (0.78, 0, −0.17). Both edges of the gap belong to the majority spin. The least direct gap within one spin lies at a point near k = (0.74, 0, −0.14). r²SCAN puts the filled 5f levels of protactinium too high and the empty ones too low, so the real gap may be much wider than r²SCAN's, as it was by 1.5 to 2 eV in our tests of three dioxides. Here k is in the reciprocal axes of the conventional cell."]}, "run_times": {"relaxation_and_ground_state": ["The learned potential PET-MAD, first guess at the structure, which DFT may not use (9 atoms): 13 s on 4 vCPUs (AMD EPYC).", "r²SCAN+rVV10 single point, 13 runs: from 4 s (9 atoms, 24 k-points, light settings) to 10 s (9 atoms, 64 k-points, spin-polarised, light settings) on 4 vCPUs (AMD EPYC), summing to 88 s.", "r²SCAN+rVV10 single point, 5 runs (18 atoms, spin-polarised, light settings): from 4 s (18 k-points) to 7 s (32 k-points) on 16 vCPUs (AMD EPYC), summing to 27 s.", "r²SCAN+rVV10 relaxation, 5 runs (spin-polarised): from 4 s (9 atoms, 24 k-points, 2 steps) to 15 s (18 atoms, 90 k-points, 2 steps) on 16 vCPUs (AMD EPYC), summing to 45 s.", "r²SCAN+rVV10 single point with band energies, 2 runs (9 atoms, 180 k-points, spin-polarised): 7 s (bands at 22 k-points) and 10 s (bands at 85 k-points) on 16 vCPUs (AMD EPYC).", "r²SCAN+rVV10 single point with band energies (9 atoms, 24 k-points, bands at 17 k-points, spin-polarised): 9 s on 4 vCPUs (AMD EPYC).", "r²SCAN+rVV10+SOC single point with band energies, 2 runs (9 atoms, 24 k-points): 6 s (bands at 17 k-points) and 6 s (with a search for the band edges over many further k-points) on 16 vCPUs (AMD EPYC).", "Together these used 34 vCPU-minutes."]}}